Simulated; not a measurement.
{"series": "XPS lines: the O vacancy in a stack of orthorhombic Hf₀.₅Zr₀.₅O₂(100) on amorphous SiO₂, by its depth at interface 1, orthorhombic Hf₀.₅Zr₀.₅O₂(100) under amorphous SiO₂", "what_changes": "its depth. The atom with the hole differs too, as each member says", "about": "These values are gathered from the members' own records, and the series may have further members that aren't given here. A pair of members is compared in the methods that have both. The methods disagree on it if two put it in opposite orders, each by more than any stated margin, and it's otherwise too close to tell if one is within that margin. Signs are counted likewise. A percentage is null where the mean size is within the margin. Agreement between methods doesn't show that they're right.", "quantities": [{"quantity": "the change that the defect makes in an atom's Hf 4f binding energy, in eV, with the defect in charge 0", "methods_and_checks": ["XPS binding energies by ΔSCF in VASP 6.6.1, with plane waves to 420 eV and PAW potentials, in the screened hybrid HSE06, the meta-GGA r²SCAN and the GGA PBEsol, each self-consistent. A binding energy is the total energy with one core electron taken from one atom, less the ground state's, with the atoms held. The valence electrons relax about the hole. The hole is spherical and has no spin, and the other core electrons are frozen, so there are no multiplets, spin–orbit splittings, satellites or widths. The structures were relaxed beforehand in our DFT code's HSE06. The runs have the one k-point (¼, ¼, ¼). The electron leaves the cell, and the hole's periodic images are removed by this study's own solution of Komsa and Pasquarello's model, with the layers' calculated optical permittivities. That leaves a lone hole at its nearest interface, with the thick layer on each side going on for ever, and with any layer of under 8.5 Å between them as it is. No layer has free carriers. The defect has the lowest form that a search found near its site, from starts that were built by rule or proposed by learned potentials. It's named as it was built, and its bonds show what it became. Only a few of the added and near atoms have a hole. Most near ones were picked for a bond to an added atom or for the largest change of their potential in our DFT code, so they aren't typical. Each charge has the spin that a search for lower electronic states found in our DFT code, and keeps it with the hole. Of the charges that stayed at the defect, those given are up to three that HSE06 has lowest as the Fermi level crosses the gap of orthorhombic Hf₀.₅Zr₀.₅O₂, with the one at its top, and the neutral one of a bare O vacancy. None under −4 was tried, and those over +4 only for some impurities and added protons. The defect's own images are removed by that model too, with static permittivities, and its cell is lined up with the clean stack at the far atoms. Each binding energy is calculated as a difference from the same line in a gas. A shift uses no measured value. The valence edge of orthorhombic Hf₀.₅Zr₀.₅O₂ is its bulk's, at the layer's middle in the clean stack, in each functional's own bands, and a crystal's includes spin–orbit coupling. Its distance from this cell's last filled level is our DFT code's, with r²SCAN's for PBEsol. A measurement from the Fermi level is higher by that level's height over the edge. Against measurements, this study's HSE06 values (r²SCAN's at metals) were off on average by 0.32 eV (28.4%) in 55 shifts of atoms at interfaces or defects (with the right sign in 50 of the 51 of 0.3 eV or more), 0.33 eV (12.1%) in 16 shifts between layers (with the right sign in 16 of the 16 of 0.3 eV or more) and 0.42 eV (42% of a typical shift of 1 eV) in 38 lines counted from another element's or from a metal's Fermi level. Our marks are 25% with nine right signs in ten for each of the first two groups, and 0.5 eV for the third. By those, the first misses. Without GeO₂'s values, whose miss led us to change Ge's PAW file, the first group was 0.29 eV (26.6%) off, and the first misses. 49 more measured values have no calculated one. A measured peak's assignment to a bonding is itself often inferred, and some were measured on another shell, as Ga's and Ge's 3d. As a test of the frozen core, HSE06's shifts between gas molecules were set against all-electron ΔSCF in PySCF: Hf 4f was, on average over 3 shifts, 0.29 eV (21%) too large. Each value is one atom's, in one small model, and atoms of one bonding differ by a few tenths of an eV in a glass. The core is frozen but for the hole."], "members": [{"member": "a vacancy of O (built at O57), 5.9 Å into the orthorhombic Hf₀.₅Zr₀.₅O₂ from interface 1: Hf27, 2.1 Å from the defect's centre, with bonds to six O", "HSE06": -0.67, "r²SCAN": -0.65}, {"member": "a vacancy of O (built at O83), 4.5 Å into the orthorhombic Hf₀.₅Zr₀.₅O₂ from interface 1: Hf37, 2.1 Å from the defect's centre, with bonds to six O", "PBEsol": -0.31}, {"member": "a vacancy of O (built at O98), 3.0 Å into the orthorhombic Hf₀.₅Zr₀.₅O₂ from interface 1: Hf46, 2.5 Å from the defect's centre, with bonds to six O", "HSE06": -0.66, "r²SCAN": -0.66, "PBEsol": -0.6}, {"member": "a vacancy of O (built at O233), 0.4 Å into the orthorhombic Hf₀.₅Zr₀.₅O₂ from interface 1: Hf46, 2.0 Å from the defect's centre, with bonds to six O and one Si", "HSE06": -0.22, "r²SCAN": -0.24, "PBEsol": -0.21}, {"member": "a vacancy of O (built at O145), 0.6 Å into the amorphous SiO₂ from interface 1: Hf48, 2.3 Å from the defect's centre, with bonds to five O", "note": "With the defect in charge 0, 5 bonds beyond the defect's own atoms have formed or broken, so the changes include a rearrangement of the stack."}]}, {"quantity": "the change that the defect makes in an atom's Hf 4f binding energy, in eV, with the defect in charge −2", "methods_and_checks": ["XPS binding energies by ΔSCF in VASP 6.6.1, with plane waves to 420 eV and PAW potentials, in the screened hybrid HSE06, the meta-GGA r²SCAN and the GGA PBEsol, each self-consistent. A binding energy is the total energy with one core electron taken from one atom, less the ground state's, with the atoms held. The valence electrons relax about the hole. The hole is spherical and has no spin, and the other core electrons are frozen, so there are no multiplets, spin–orbit splittings, satellites or widths. The structures were relaxed beforehand in our DFT code's HSE06. The runs have the one k-point (¼, ¼, ¼). The electron leaves the cell, and the hole's periodic images are removed by this study's own solution of Komsa and Pasquarello's model, with the layers' calculated optical permittivities. That leaves a lone hole at its nearest interface, with the thick layer on each side going on for ever, and with any layer of under 8.5 Å between them as it is. No layer has free carriers. The defect has the lowest form that a search found near its site, from starts that were built by rule or proposed by learned potentials. It's named as it was built, and its bonds show what it became. Only a few of the added and near atoms have a hole. Most near ones were picked for a bond to an added atom or for the largest change of their potential in our DFT code, so they aren't typical. Each charge has the spin that a search for lower electronic states found in our DFT code, and keeps it with the hole. Of the charges that stayed at the defect, those given are up to three that HSE06 has lowest as the Fermi level crosses the gap of orthorhombic Hf₀.₅Zr₀.₅O₂, with the one at its top, and the neutral one of a bare O vacancy. None under −4 was tried, and those over +4 only for some impurities and added protons. The defect's own images are removed by that model too, with static permittivities, and its cell is lined up with the clean stack at the far atoms. Each binding energy is calculated as a difference from the same line in a gas. A shift uses no measured value. The valence edge of orthorhombic Hf₀.₅Zr₀.₅O₂ is its bulk's, at the layer's middle in the clean stack, in each functional's own bands, and a crystal's includes spin–orbit coupling. Its distance from this cell's last filled level is our DFT code's, with r²SCAN's for PBEsol. A measurement from the Fermi level is higher by that level's height over the edge. Against measurements, this study's HSE06 values (r²SCAN's at metals) were off on average by 0.32 eV (28.4%) in 55 shifts of atoms at interfaces or defects (with the right sign in 50 of the 51 of 0.3 eV or more), 0.33 eV (12.1%) in 16 shifts between layers (with the right sign in 16 of the 16 of 0.3 eV or more) and 0.42 eV (42% of a typical shift of 1 eV) in 38 lines counted from another element's or from a metal's Fermi level. Our marks are 25% with nine right signs in ten for each of the first two groups, and 0.5 eV for the third. By those, the first misses. Without GeO₂'s values, whose miss led us to change Ge's PAW file, the first group was 0.29 eV (26.6%) off, and the first misses. 49 more measured values have no calculated one. A measured peak's assignment to a bonding is itself often inferred, and some were measured on another shell, as Ga's and Ge's 3d. As a test of the frozen core, HSE06's shifts between gas molecules were set against all-electron ΔSCF in PySCF: Hf 4f was, on average over 3 shifts, 0.29 eV (21%) too large. Each value is one atom's, in one small model, and atoms of one bonding differ by a few tenths of an eV in a glass. The core is frozen but for the hole."], "members": [{"member": "a vacancy of O (built at O57), 5.9 Å into the orthorhombic Hf₀.₅Zr₀.₅O₂ from interface 1: Hf27, 2.1 Å from the defect's centre, with bonds to six O", "HSE06": -1.16, "r²SCAN": -1.13, "PBEsol": -0.95}, {"member": "a vacancy of O (built at O98), 3.0 Å into the orthorhombic Hf₀.₅Zr₀.₅O₂ from interface 1: Hf46, 2.4 Å from the defect's centre, with bonds to six O", "HSE06": -1.5, "PBEsol": -1.27}, {"member": "a vacancy of O (built at O233), 0.4 Å into the orthorhombic Hf₀.₅Zr₀.₅O₂ from interface 1: Hf46, 2.2 Å from the defect's centre, with bonds to six O and one Si", "HSE06": -1.68, "r²SCAN": -1.63, "PBEsol": -1.49}]}, {"quantity": "the change that the defect makes in an atom's Hf 4f binding energy, in eV, with the defect in charge +2", "methods_and_checks": ["XPS binding energies by ΔSCF in VASP 6.6.1, with plane waves to 420 eV and PAW potentials, in the screened hybrid HSE06, the meta-GGA r²SCAN and the GGA PBEsol, each self-consistent. A binding energy is the total energy with one core electron taken from one atom, less the ground state's, with the atoms held. The valence electrons relax about the hole. The hole is spherical and has no spin, and the other core electrons are frozen, so there are no multiplets, spin–orbit splittings, satellites or widths. The structures were relaxed beforehand in our DFT code's HSE06. The runs have the one k-point (¼, ¼, ¼). The electron leaves the cell, and the hole's periodic images are removed by this study's own solution of Komsa and Pasquarello's model, with the layers' calculated optical permittivities. That leaves a lone hole at its nearest interface, with the thick layer on each side going on for ever, and with any layer of under 8.5 Å between them as it is. No layer has free carriers. The defect has the lowest form that a search found near its site, from starts that were built by rule or proposed by learned potentials. It's named as it was built, and its bonds show what it became. Only a few of the added and near atoms have a hole. Most near ones were picked for a bond to an added atom or for the largest change of their potential in our DFT code, so they aren't typical. Each charge has the spin that a search for lower electronic states found in our DFT code, and keeps it with the hole. Of the charges that stayed at the defect, those given are up to three that HSE06 has lowest as the Fermi level crosses the gap of orthorhombic Hf₀.₅Zr₀.₅O₂, with the one at its top, and the neutral one of a bare O vacancy. None under −4 was tried, and those over +4 only for some impurities and added protons. The defect's own images are removed by that model too, with static permittivities, and its cell is lined up with the clean stack at the far atoms. Each binding energy is calculated as a difference from the same line in a gas. A shift uses no measured value. The valence edge of orthorhombic Hf₀.₅Zr₀.₅O₂ is its bulk's, at the layer's middle in the clean stack, in each functional's own bands, and a crystal's includes spin–orbit coupling. Its distance from this cell's last filled level is our DFT code's, with r²SCAN's for PBEsol. A measurement from the Fermi level is higher by that level's height over the edge. Against measurements, this study's HSE06 values (r²SCAN's at metals) were off on average by 0.32 eV (28.4%) in 55 shifts of atoms at interfaces or defects (with the right sign in 50 of the 51 of 0.3 eV or more), 0.33 eV (12.1%) in 16 shifts between layers (with the right sign in 16 of the 16 of 0.3 eV or more) and 0.42 eV (42% of a typical shift of 1 eV) in 38 lines counted from another element's or from a metal's Fermi level. Our marks are 25% with nine right signs in ten for each of the first two groups, and 0.5 eV for the third. By those, the first misses. Without GeO₂'s values, whose miss led us to change Ge's PAW file, the first group was 0.29 eV (26.6%) off, and the first misses. 49 more measured values have no calculated one. A measured peak's assignment to a bonding is itself often inferred, and some were measured on another shell, as Ga's and Ge's 3d. As a test of the frozen core, HSE06's shifts between gas molecules were set against all-electron ΔSCF in PySCF: Hf 4f was, on average over 3 shifts, 0.29 eV (21%) too large. Each value is one atom's, in one small model, and atoms of one bonding differ by a few tenths of an eV in a glass. The core is frozen but for the hole."], "members": [{"member": "a vacancy of O (built at O57), 5.9 Å into the orthorhombic Hf₀.₅Zr₀.₅O₂ from interface 1: Hf27, 2.3 Å from the defect's centre, with bonds to six O", "HSE06": 0.32, "r²SCAN": 0.28, "PBEsol": 0.25}, {"member": "a vacancy of O (built at O83), 4.5 Å into the orthorhombic Hf₀.₅Zr₀.₅O₂ from interface 1: Hf37, 2.4 Å from the defect's centre, with bonds to six O", "HSE06": 0.02, "r²SCAN": 0.0, "PBEsol": -0.01}, {"member": "a vacancy of O (built at O98), 3.0 Å into the orthorhombic Hf₀.₅Zr₀.₅O₂ from interface 1: Hf46, 2.7 Å from the defect's centre, with bonds to six O", "HSE06": 0.31, "r²SCAN": 0.28, "PBEsol": 0.24}, {"member": "a vacancy of O (built at O233), 0.4 Å into the orthorhombic Hf₀.₅Zr₀.₅O₂ from interface 1: Hf46, 2.4 Å from the defect's centre, with bonds to six O", "note": "Going by the potential at this atom in our DFT code's HSE06, a cell of twice the area would add -0.14 eV to its line.", "HSE06": 0.29, "r²SCAN": 0.27, "PBEsol": 0.24}, {"member": "a vacancy of O (built at O145), 0.6 Å into the amorphous SiO₂ from interface 1: Hf48, 2.3 Å from the defect's centre, with bonds to five O", "note": "With the defect in charge +2, O135 lies 2.1 Å from its own site in the clean stack; 10 bonds beyond the defect's own atoms have formed or broken, so the changes include a rearrangement of the stack.", "HSE06": 0.1, "r²SCAN": 0.08, "PBEsol": 0.06}], "agreement": {"margin": 0.1, "all methods": {"on_each_member's_sign": {"agree": 3, "disagree": 0, "too_close_to_tell": 2}, "on_each_pair's_order": {"agree": 6, "disagree": 0, "too_close_to_tell": 4}}, "r²SCAN against HSE06": {"on_each_member's_sign": {"agree": 3, "disagree": 0, "too_close_to_tell": 2}, "on_each_pair's_order": {"agree": 6, "disagree": 0, "too_close_to_tell": 4}, "mean_difference": -0.026, "mean_absolute_difference_as_percent_of_the_mean_size": 12.5, "mean_absolute_difference_in_changes_between_members_as_percent_of_their_mean_size": 6.2}, "PBEsol against HSE06": {"on_each_member's_sign": {"agree": 3, "disagree": 0, "too_close_to_tell": 2}, "on_each_pair's_order": {"agree": 6, "disagree": 0, "too_close_to_tell": 4}, "mean_difference": -0.052, "mean_absolute_difference_as_percent_of_the_mean_size": 25.0, "mean_absolute_difference_in_changes_between_members_as_percent_of_their_mean_size": 13.6}}}, {"quantity": "the change that the defect makes in an atom's O 1s binding energy, in eV, with the defect in charge +2", "methods_and_checks": ["XPS binding energies by ΔSCF in VASP 6.6.1, with plane waves to 420 eV and PAW potentials, in the screened hybrid HSE06, the meta-GGA r²SCAN and the GGA PBEsol, each self-consistent. A binding energy is the total energy with one core electron taken from one atom, less the ground state's, with the atoms held. The valence electrons relax about the hole. The hole is spherical and has no spin, and the other core electrons are frozen, so there are no multiplets, spin–orbit splittings, satellites or widths. The structures were relaxed beforehand in our DFT code's HSE06. The runs have the one k-point (¼, ¼, ¼). The electron leaves the cell, and the hole's periodic images are removed by this study's own solution of Komsa and Pasquarello's model, with the layers' calculated optical permittivities. That leaves a lone hole at its nearest interface, with the thick layer on each side going on for ever, and with any layer of under 8.5 Å between them as it is. No layer has free carriers. The defect has the lowest form that a search found near its site, from starts that were built by rule or proposed by learned potentials. It's named as it was built, and its bonds show what it became. Only a few of the added and near atoms have a hole. Most near ones were picked for a bond to an added atom or for the largest change of their potential in our DFT code, so they aren't typical. Each charge has the spin that a search for lower electronic states found in our DFT code, and keeps it with the hole. Of the charges that stayed at the defect, those given are up to three that HSE06 has lowest as the Fermi level crosses the gap of orthorhombic Hf₀.₅Zr₀.₅O₂, with the one at its top, and the neutral one of a bare O vacancy. None under −4 was tried, and those over +4 only for some impurities and added protons. The defect's own images are removed by that model too, with static permittivities, and its cell is lined up with the clean stack at the far atoms. Each binding energy is calculated as a difference from the same line in a gas, and put on an absolute scale by the measured O 1s at 539.9 eV in H₂O (as given in Huang, J. Chem. Theory Comput., 20, 7990, 2024). A shift uses no measured value. The valence edge of orthorhombic Hf₀.₅Zr₀.₅O₂ is its bulk's, at the layer's middle in the clean stack, in each functional's own bands, and a crystal's includes spin–orbit coupling. Its distance from this cell's last filled level is our DFT code's, with r²SCAN's for PBEsol. A measurement from the Fermi level is higher by that level's height over the edge. Against measurements, this study's HSE06 values (r²SCAN's at metals) were off on average by 0.32 eV (28.4%) in 55 shifts of atoms at interfaces or defects (with the right sign in 50 of the 51 of 0.3 eV or more), 0.33 eV (12.1%) in 16 shifts between layers (with the right sign in 16 of the 16 of 0.3 eV or more) and 0.42 eV (42% of a typical shift of 1 eV) in 38 lines counted from another element's or from a metal's Fermi level. Our marks are 25% with nine right signs in ten for each of the first two groups, and 0.5 eV for the third. By those, the first misses. Without GeO₂'s values, whose miss led us to change Ge's PAW file, the first group was 0.29 eV (26.6%) off, and the first misses. 49 more measured values have no calculated one. A measured peak's assignment to a bonding is itself often inferred, and some were measured on another shell, as Ga's and Ge's 3d. Of the shifts in the first two groups, O's 12 were 0.50 eV (32.1%) off. As a test of the frozen core, HSE06's shifts between gas molecules were set against all-electron ΔSCF in PySCF: O 1s was, on average over 15 shifts, 0.02 eV (1%) off. Each value is one atom's, in one small model, and atoms of one bonding differ by a few tenths of an eV in a glass. The core is frozen but for the hole."], "members": [{"member": "a vacancy of O (built at O57), 5.9 Å into the orthorhombic Hf₀.₅Zr₀.₅O₂ from interface 1: O77, 2.2 Å from the defect's centre, with bonds to two Hf and two Zr", "HSE06": 0.59, "r²SCAN": 0.56}, {"member": "a vacancy of O (built at O83), 4.5 Å into the orthorhombic Hf₀.₅Zr₀.₅O₂ from interface 1: O103, 2.7 Å from the defect's centre, with bonds to two Hf and two Zr", "HSE06": 0.6, "r²SCAN": 0.56, "PBEsol": 0.51}, {"member": "a vacancy of O (built at O83), 4.5 Å into the orthorhombic Hf₀.₅Zr₀.₅O₂ from interface 1: O63, 2.3 Å from the defect's centre, with bonds to two Hf and two Zr", "r²SCAN": 0.46, "PBEsol": 0.4}, {"member": "a vacancy of O (built at O98), 3.0 Å into the orthorhombic Hf₀.₅Zr₀.₅O₂ from interface 1: O199, 4.1 Å from the defect's centre, with bonds to one Hf, one Si and one Zr", "HSE06": 1.35, "r²SCAN": 1.29, "PBEsol": 1.23}, {"member": "a vacancy of O (built at O98), 3.0 Å into the orthorhombic Hf₀.₅Zr₀.₅O₂ from interface 1: O243, 2.2 Å from the defect's centre, with bonds to one Hf and one Zr", "HSE06": 0.42, "r²SCAN": 0.39, "PBEsol": 0.34}, {"member": "a vacancy of O (built at O233), 0.4 Å into the orthorhombic Hf₀.₅Zr₀.₅O₂ from interface 1: O135, 4.2 Å from the defect's centre, with bonds to two Si", "HSE06": 2.67, "r²SCAN": 2.64, "PBEsol": 2.48}, {"member": "a vacancy of O (built at O233), 0.4 Å into the orthorhombic Hf₀.₅Zr₀.₅O₂ from interface 1: O242, 2.5 Å from the defect's centre, with bonds to two Si, one Hf and one Zr", "HSE06": 0.37, "r²SCAN": 0.33, "PBEsol": 0.28}, {"member": "a vacancy of O (built at O145), 0.6 Å into the amorphous SiO₂ from interface 1: O135, 3.7 Å from the defect's centre, with bonds to two Si", "note": "With the defect in charge +2, O135 lies 2.1 Å from its own site in the clean stack; 10 bonds beyond the defect's own atoms have formed or broken, so the changes include a rearrangement of the stack."}, {"member": "a vacancy of O (built at O254), 1.9 Å into the amorphous SiO₂ from interface 1: O119, 3.2 Å from the defect's centre, with bonds to one Hf, one Si and one Zr", "note": "With the defect in charge +2, the defect has rebonded, and left the site at which it was built; O119 lies 2.1 Å from its own site in the clean stack; 20 bonds beyond the defect's own atoms have formed or broken, so the changes include a rearrangement of the stack."}, {"member": "a vacancy of O (built at O235), 3.0 Å into the amorphous SiO₂ from interface 1: O204, 4.2 Å from the defect's centre, with bonds to three Si", "HSE06": 3.42, "r²SCAN": 3.37, "PBEsol": 3.26}, {"member": "a vacancy of O (built at O149), 5.7 Å into the amorphous SiO₂ from interface 1: O209, 1.7 Å from the defect's centre, with bonds to three Si", "note": "With the defect in charge +2, 5 bonds beyond the defect's own atoms have formed or broken, so the changes include a rearrangement of the stack."}]}, {"quantity": "the change that the defect makes in an atom's O 1s binding energy, in eV, with the defect in charge 0", "methods_and_checks": ["XPS binding energies by ΔSCF in VASP 6.6.1, with plane waves to 420 eV and PAW potentials, in the screened hybrid HSE06, the meta-GGA r²SCAN and the GGA PBEsol, each self-consistent. A binding energy is the total energy with one core electron taken from one atom, less the ground state's, with the atoms held. The valence electrons relax about the hole. The hole is spherical and has no spin, and the other core electrons are frozen, so there are no multiplets, spin–orbit splittings, satellites or widths. The structures were relaxed beforehand in our DFT code's HSE06. The runs have the one k-point (¼, ¼, ¼). The electron leaves the cell, and the hole's periodic images are removed by this study's own solution of Komsa and Pasquarello's model, with the layers' calculated optical permittivities. That leaves a lone hole at its nearest interface, with the thick layer on each side going on for ever, and with any layer of under 8.5 Å between them as it is. No layer has free carriers. The defect has the lowest form that a search found near its site, from starts that were built by rule or proposed by learned potentials. It's named as it was built, and its bonds show what it became. Only a few of the added and near atoms have a hole. Most near ones were picked for a bond to an added atom or for the largest change of their potential in our DFT code, so they aren't typical. Each charge has the spin that a search for lower electronic states found in our DFT code, and keeps it with the hole. Of the charges that stayed at the defect, those given are up to three that HSE06 has lowest as the Fermi level crosses the gap of orthorhombic Hf₀.₅Zr₀.₅O₂, with the one at its top, and the neutral one of a bare O vacancy. None under −4 was tried, and those over +4 only for some impurities and added protons. The defect's own images are removed by that model too, with static permittivities, and its cell is lined up with the clean stack at the far atoms. Each binding energy is calculated as a difference from the same line in a gas, and put on an absolute scale by the measured O 1s at 539.9 eV in H₂O (as given in Huang, J. Chem. Theory Comput., 20, 7990, 2024). A shift uses no measured value. The valence edge of orthorhombic Hf₀.₅Zr₀.₅O₂ is its bulk's, at the layer's middle in the clean stack, in each functional's own bands, and a crystal's includes spin–orbit coupling. Its distance from this cell's last filled level is our DFT code's, with r²SCAN's for PBEsol. A measurement from the Fermi level is higher by that level's height over the edge. Against measurements, this study's HSE06 values (r²SCAN's at metals) were off on average by 0.32 eV (28.4%) in 55 shifts of atoms at interfaces or defects (with the right sign in 50 of the 51 of 0.3 eV or more), 0.33 eV (12.1%) in 16 shifts between layers (with the right sign in 16 of the 16 of 0.3 eV or more) and 0.42 eV (42% of a typical shift of 1 eV) in 38 lines counted from another element's or from a metal's Fermi level. Our marks are 25% with nine right signs in ten for each of the first two groups, and 0.5 eV for the third. By those, the first misses. Without GeO₂'s values, whose miss led us to change Ge's PAW file, the first group was 0.29 eV (26.6%) off, and the first misses. 49 more measured values have no calculated one. A measured peak's assignment to a bonding is itself often inferred, and some were measured on another shell, as Ga's and Ge's 3d. Of the shifts in the first two groups, O's 12 were 0.50 eV (32.1%) off. As a test of the frozen core, HSE06's shifts between gas molecules were set against all-electron ΔSCF in PySCF: O 1s was, on average over 15 shifts, 0.02 eV (1%) off. Each value is one atom's, in one small model, and atoms of one bonding differ by a few tenths of an eV in a glass. The core is frozen but for the hole."], "members": [{"member": "a vacancy of O (built at O57), 5.9 Å into the orthorhombic Hf₀.₅Zr₀.₅O₂ from interface 1: O77, 2.4 Å from the defect's centre, with bonds to two Hf and two Zr", "HSE06": 0.03, "r²SCAN": 0.04, "PBEsol": 0.05}, {"member": "a vacancy of O (built at O83), 4.5 Å into the orthorhombic Hf₀.₅Zr₀.₅O₂ from interface 1: O103, 2.8 Å from the defect's centre, with bonds to two Hf and two Zr", "HSE06": -0.02, "r²SCAN": -0.01, "PBEsol": 0.01}, {"member": "a vacancy of O (built at O83), 4.5 Å into the orthorhombic Hf₀.₅Zr₀.₅O₂ from interface 1: O63, 2.5 Å from the defect's centre, with bonds to two Hf and two Zr", "HSE06": 0.01, "r²SCAN": 0.02, "PBEsol": 0.04}, {"member": "a vacancy of O (built at O98), 3.0 Å into the orthorhombic Hf₀.₅Zr₀.₅O₂ from interface 1: O199, 4.7 Å from the defect's centre, with bonds to one Hf and one Si", "HSE06": 0.0, "r²SCAN": 0.0, "PBEsol": 0.0}, {"member": "a vacancy of O (built at O98), 3.0 Å into the orthorhombic Hf₀.₅Zr₀.₅O₂ from interface 1: O243, 2.5 Å from the defect's centre, with bonds to one Hf and one Zr", "HSE06": -0.08, "r²SCAN": -0.07, "PBEsol": -0.05}, {"member": "a vacancy of O (built at O233), 0.4 Å into the orthorhombic Hf₀.₅Zr₀.₅O₂ from interface 1: O135, 4.5 Å from the defect's centre, with bonds to one Hf and one Si", "HSE06": -0.03, "r²SCAN": -0.02, "PBEsol": -0.02}, {"member": "a vacancy of O (built at O233), 0.4 Å into the orthorhombic Hf₀.₅Zr₀.₅O₂ from interface 1: O242, 2.3 Å from the defect's centre, with bonds to two Si, one Hf and one Zr"}, {"member": "a vacancy of O (built at O145), 0.6 Å into the amorphous SiO₂ from interface 1: O135, 4.4 Å from the defect's centre, with bonds to one Hf and one Si", "note": "With the defect in charge 0, 5 bonds beyond the defect's own atoms have formed or broken, so the changes include a rearrangement of the stack.", "HSE06": 0.01, "r²SCAN": 0.0, "PBEsol": 0.01}, {"member": "a vacancy of O (built at O254), 1.9 Å into the amorphous SiO₂ from interface 1: O119, 4.6 Å from the defect's centre, with bonds to two Hf and two Zr", "HSE06": 0.0, "r²SCAN": 0.0, "PBEsol": 0.0}, {"member": "a vacancy of O (built at O235), 3.0 Å into the amorphous SiO₂ from interface 1: O204, 4.7 Å from the defect's centre, with bonds to two Si", "HSE06": -0.07, "r²SCAN": -0.06, "PBEsol": -0.06}, {"member": "a vacancy of O (built at O149), 5.7 Å into the amorphous SiO₂ from interface 1: O209, 2.5 Å from the defect's centre, with bonds to two Si", "HSE06": -0.36, "r²SCAN": -0.37, "PBEsol": -0.34}]}, {"quantity": "the change that the defect makes in an atom's O 1s binding energy, in eV, with the defect in charge −2", "methods_and_checks": ["XPS binding energies by ΔSCF in VASP 6.6.1, with plane waves to 420 eV and PAW potentials, in the screened hybrid HSE06, the meta-GGA r²SCAN and the GGA PBEsol, each self-consistent. A binding energy is the total energy with one core electron taken from one atom, less the ground state's, with the atoms held. The valence electrons relax about the hole. The hole is spherical and has no spin, and the other core electrons are frozen, so there are no multiplets, spin–orbit splittings, satellites or widths. The structures were relaxed beforehand in our DFT code's HSE06. The runs have the one k-point (¼, ¼, ¼). The electron leaves the cell, and the hole's periodic images are removed by this study's own solution of Komsa and Pasquarello's model, with the layers' calculated optical permittivities. That leaves a lone hole at its nearest interface, with the thick layer on each side going on for ever, and with any layer of under 8.5 Å between them as it is. No layer has free carriers. The defect has the lowest form that a search found near its site, from starts that were built by rule or proposed by learned potentials. It's named as it was built, and its bonds show what it became. Only a few of the added and near atoms have a hole. Most near ones were picked for a bond to an added atom or for the largest change of their potential in our DFT code, so they aren't typical. Each charge has the spin that a search for lower electronic states found in our DFT code, and keeps it with the hole. Of the charges that stayed at the defect, those given are up to three that HSE06 has lowest as the Fermi level crosses the gap of orthorhombic Hf₀.₅Zr₀.₅O₂, with the one at its top, and the neutral one of a bare O vacancy. None under −4 was tried, and those over +4 only for some impurities and added protons. The defect's own images are removed by that model too, with static permittivities, and its cell is lined up with the clean stack at the far atoms. Each binding energy is calculated as a difference from the same line in a gas, and put on an absolute scale by the measured O 1s at 539.9 eV in H₂O (as given in Huang, J. Chem. Theory Comput., 20, 7990, 2024). A shift uses no measured value. The valence edge of orthorhombic Hf₀.₅Zr₀.₅O₂ is its bulk's, at the layer's middle in the clean stack, in each functional's own bands, and a crystal's includes spin–orbit coupling. Its distance from this cell's last filled level is our DFT code's, with r²SCAN's for PBEsol. A measurement from the Fermi level is higher by that level's height over the edge. Against measurements, this study's HSE06 values (r²SCAN's at metals) were off on average by 0.32 eV (28.4%) in 55 shifts of atoms at interfaces or defects (with the right sign in 50 of the 51 of 0.3 eV or more), 0.33 eV (12.1%) in 16 shifts between layers (with the right sign in 16 of the 16 of 0.3 eV or more) and 0.42 eV (42% of a typical shift of 1 eV) in 38 lines counted from another element's or from a metal's Fermi level. Our marks are 25% with nine right signs in ten for each of the first two groups, and 0.5 eV for the third. By those, the first misses. Without GeO₂'s values, whose miss led us to change Ge's PAW file, the first group was 0.29 eV (26.6%) off, and the first misses. 49 more measured values have no calculated one. A measured peak's assignment to a bonding is itself often inferred, and some were measured on another shell, as Ga's and Ge's 3d. Of the shifts in the first two groups, O's 12 were 0.50 eV (32.1%) off. As a test of the frozen core, HSE06's shifts between gas molecules were set against all-electron ΔSCF in PySCF: O 1s was, on average over 15 shifts, 0.02 eV (1%) off. Each value is one atom's, in one small model, and atoms of one bonding differ by a few tenths of an eV in a glass. The core is frozen but for the hole."], "members": [{"member": "a vacancy of O (built at O57), 5.9 Å into the orthorhombic Hf₀.₅Zr₀.₅O₂ from interface 1: O77, 2.4 Å from the defect's centre, with bonds to two Hf and two Zr", "HSE06": -0.28, "r²SCAN": -0.24, "PBEsol": -0.19}, {"member": "a vacancy of O (built at O98), 3.0 Å into the orthorhombic Hf₀.₅Zr₀.₅O₂ from interface 1: O199, 4.7 Å from the defect's centre, with bonds to one Hf and one Si", "HSE06": -0.33, "r²SCAN": -0.32, "PBEsol": -0.29}, {"member": "a vacancy of O (built at O98), 3.0 Å into the orthorhombic Hf₀.₅Zr₀.₅O₂ from interface 1: O243, 2.6 Å from the defect's centre, with bonds to one Hf and one Zr", "HSE06": -0.86, "r²SCAN": -0.81, "PBEsol": -0.74}, {"member": "a vacancy of O (built at O233), 0.4 Å into the orthorhombic Hf₀.₅Zr₀.₅O₂ from interface 1: O135, 4.5 Å from the defect's centre, with bonds to one Hf and one Si", "HSE06": -0.61, "r²SCAN": -0.57}, {"member": "a vacancy of O (built at O233), 0.4 Å into the orthorhombic Hf₀.₅Zr₀.₅O₂ from interface 1: O242, 2.8 Å from the defect's centre, with bonds to one Hf, one Si and one Zr", "HSE06": -2.75, "r²SCAN": -2.68, "PBEsol": -2.5}]}, {"quantity": "the change that the defect makes in an atom's Zr 3d binding energy, in eV, with the defect in charge −2", "methods_and_checks": ["XPS binding energies by ΔSCF in VASP 6.6.1, with plane waves to 420 eV and PAW potentials, in the screened hybrid HSE06, the meta-GGA r²SCAN and the GGA PBEsol, each self-consistent. A binding energy is the total energy with one core electron taken from one atom, less the ground state's, with the atoms held. The valence electrons relax about the hole. The hole is spherical and has no spin, and the other core electrons are frozen, so there are no multiplets, spin–orbit splittings, satellites or widths. The structures were relaxed beforehand in our DFT code's HSE06. The runs have the one k-point (¼, ¼, ¼). The electron leaves the cell, and the hole's periodic images are removed by this study's own solution of Komsa and Pasquarello's model, with the layers' calculated optical permittivities. That leaves a lone hole at its nearest interface, with the thick layer on each side going on for ever, and with any layer of under 8.5 Å between them as it is. No layer has free carriers. The defect has the lowest form that a search found near its site, from starts that were built by rule or proposed by learned potentials. It's named as it was built, and its bonds show what it became. Only a few of the added and near atoms have a hole. Most near ones were picked for a bond to an added atom or for the largest change of their potential in our DFT code, so they aren't typical. Each charge has the spin that a search for lower electronic states found in our DFT code, and keeps it with the hole. Of the charges that stayed at the defect, those given are up to three that HSE06 has lowest as the Fermi level crosses the gap of orthorhombic Hf₀.₅Zr₀.₅O₂, with the one at its top, and the neutral one of a bare O vacancy. None under −4 was tried, and those over +4 only for some impurities and added protons. The defect's own images are removed by that model too, with static permittivities, and its cell is lined up with the clean stack at the far atoms. Each binding energy is calculated as a difference from the same line in a gas. A shift uses no measured value. The valence edge of orthorhombic Hf₀.₅Zr₀.₅O₂ is its bulk's, at the layer's middle in the clean stack, in each functional's own bands, and a crystal's includes spin–orbit coupling. Its distance from this cell's last filled level is our DFT code's, with r²SCAN's for PBEsol. A measurement from the Fermi level is higher by that level's height over the edge. Against measurements, this study's HSE06 values (r²SCAN's at metals) were off on average by 0.32 eV (28.4%) in 55 shifts of atoms at interfaces or defects (with the right sign in 50 of the 51 of 0.3 eV or more), 0.33 eV (12.1%) in 16 shifts between layers (with the right sign in 16 of the 16 of 0.3 eV or more) and 0.42 eV (42% of a typical shift of 1 eV) in 38 lines counted from another element's or from a metal's Fermi level. Our marks are 25% with nine right signs in ten for each of the first two groups, and 0.5 eV for the third. By those, the first misses. Without GeO₂'s values, whose miss led us to change Ge's PAW file, the first group was 0.29 eV (26.6%) off, and the first misses. 49 more measured values have no calculated one. A measured peak's assignment to a bonding is itself often inferred, and some were measured on another shell, as Ga's and Ge's 3d. As a test of the frozen core, HSE06's shifts between gas molecules were set against all-electron ΔSCF in PySCF: Zr 3d was, in one shift, 0.09 eV (4%) too large. Each value is one atom's, in one small model, and atoms of one bonding differ by a few tenths of an eV in a glass. The core is frozen but for the hole."], "members": [{"member": "a vacancy of O (built at O57), 5.9 Å into the orthorhombic Hf₀.₅Zr₀.₅O₂ from interface 1: Zr32, 2.0 Å from the defect's centre, with bonds to six O and one Zr", "HSE06": -2.61, "r²SCAN": -2.33, "PBEsol": -2.01}, {"member": "a vacancy of O (built at O98), 3.0 Å into the orthorhombic Hf₀.₅Zr₀.₅O₂ from interface 1: Zr31, 1.7 Å from the defect's centre, with bonds to six O", "HSE06": -2.64, "r²SCAN": -2.34, "PBEsol": -2.01}, {"member": "a vacancy of O (built at O233), 0.4 Å into the orthorhombic Hf₀.₅Zr₀.₅O₂ from interface 1: Zr44, 2.1 Å from the defect's centre, with bonds to six O and one Si", "HSE06": -2.11, "r²SCAN": -1.92, "PBEsol": -1.69}], "agreement": {"margin": 0.1, "all methods": {"on_each_member's_sign": {"agree": 3, "disagree": 0}, "on_each_pair's_order": {"agree": 2, "disagree": 0, "too_close_to_tell": 1}}, "r²SCAN against HSE06": {"on_each_member's_sign": {"agree": 3, "disagree": 0}, "on_each_pair's_order": {"agree": 2, "disagree": 0, "too_close_to_tell": 1}, "mean_difference": 0.257, "mean_absolute_difference_as_percent_of_the_mean_size": 10.5, "mean_absolute_difference_in_changes_between_members_as_percent_of_their_mean_size": 20.8}, "PBEsol against HSE06": {"on_each_member's_sign": {"agree": 3, "disagree": 0}, "on_each_pair's_order": {"agree": 2, "disagree": 0, "too_close_to_tell": 1}, "mean_difference": 0.55, "mean_absolute_difference_as_percent_of_the_mean_size": 22.4, "mean_absolute_difference_in_changes_between_members_as_percent_of_their_mean_size": 39.6}}}, {"quantity": "the change that the defect makes in an atom's Zr 3d binding energy, in eV, with the defect in charge 0", "methods_and_checks": ["XPS binding energies by ΔSCF in VASP 6.6.1, with plane waves to 420 eV and PAW potentials, in the screened hybrid HSE06, the meta-GGA r²SCAN and the GGA PBEsol, each self-consistent. A binding energy is the total energy with one core electron taken from one atom, less the ground state's, with the atoms held. The valence electrons relax about the hole. The hole is spherical and has no spin, and the other core electrons are frozen, so there are no multiplets, spin–orbit splittings, satellites or widths. The structures were relaxed beforehand in our DFT code's HSE06. The runs have the one k-point (¼, ¼, ¼). The electron leaves the cell, and the hole's periodic images are removed by this study's own solution of Komsa and Pasquarello's model, with the layers' calculated optical permittivities. That leaves a lone hole at its nearest interface, with the thick layer on each side going on for ever, and with any layer of under 8.5 Å between them as it is. No layer has free carriers. The defect has the lowest form that a search found near its site, from starts that were built by rule or proposed by learned potentials. It's named as it was built, and its bonds show what it became. Only a few of the added and near atoms have a hole. Most near ones were picked for a bond to an added atom or for the largest change of their potential in our DFT code, so they aren't typical. Each charge has the spin that a search for lower electronic states found in our DFT code, and keeps it with the hole. Of the charges that stayed at the defect, those given are up to three that HSE06 has lowest as the Fermi level crosses the gap of orthorhombic Hf₀.₅Zr₀.₅O₂, with the one at its top, and the neutral one of a bare O vacancy. None under −4 was tried, and those over +4 only for some impurities and added protons. The defect's own images are removed by that model too, with static permittivities, and its cell is lined up with the clean stack at the far atoms. Each binding energy is calculated as a difference from the same line in a gas. A shift uses no measured value. The valence edge of orthorhombic Hf₀.₅Zr₀.₅O₂ is its bulk's, at the layer's middle in the clean stack, in each functional's own bands, and a crystal's includes spin–orbit coupling. Its distance from this cell's last filled level is our DFT code's, with r²SCAN's for PBEsol. A measurement from the Fermi level is higher by that level's height over the edge. Against measurements, this study's HSE06 values (r²SCAN's at metals) were off on average by 0.32 eV (28.4%) in 55 shifts of atoms at interfaces or defects (with the right sign in 50 of the 51 of 0.3 eV or more), 0.33 eV (12.1%) in 16 shifts between layers (with the right sign in 16 of the 16 of 0.3 eV or more) and 0.42 eV (42% of a typical shift of 1 eV) in 38 lines counted from another element's or from a metal's Fermi level. Our marks are 25% with nine right signs in ten for each of the first two groups, and 0.5 eV for the third. By those, the first misses. Without GeO₂'s values, whose miss led us to change Ge's PAW file, the first group was 0.29 eV (26.6%) off, and the first misses. 49 more measured values have no calculated one. A measured peak's assignment to a bonding is itself often inferred, and some were measured on another shell, as Ga's and Ge's 3d. As a test of the frozen core, HSE06's shifts between gas molecules were set against all-electron ΔSCF in PySCF: Zr 3d was, in one shift, 0.09 eV (4%) too large. Each value is one atom's, in one small model, and atoms of one bonding differ by a few tenths of an eV in a glass. The core is frozen but for the hole."], "members": [{"member": "a vacancy of O (built at O57), 5.9 Å into the orthorhombic Hf₀.₅Zr₀.₅O₂ from interface 1: Zr32, 2.1 Å from the defect's centre, with bonds to six O", "HSE06": -0.99, "r²SCAN": -0.89, "PBEsol": -0.75}, {"member": "a vacancy of O (built at O83), 4.5 Å into the orthorhombic Hf₀.₅Zr₀.₅O₂ from interface 1: Zr35, 2.1 Å from the defect's centre, with bonds to six O", "HSE06": -1.18, "r²SCAN": -1.03, "PBEsol": -0.87}, {"member": "a vacancy of O (built at O98), 3.0 Å into the orthorhombic Hf₀.₅Zr₀.₅O₂ from interface 1: Zr31, 2.1 Å from the defect's centre, with bonds to six O", "HSE06": -0.75, "r²SCAN": -0.68, "PBEsol": -0.55}, {"member": "a vacancy of O (built at O233), 0.4 Å into the orthorhombic Hf₀.₅Zr₀.₅O₂ from interface 1: Zr44, 2.3 Å from the defect's centre, with bonds to six O", "HSE06": -0.19, "r²SCAN": -0.19, "PBEsol": -0.18}], "agreement": {"margin": 0.1, "all methods": {"on_each_member's_sign": {"agree": 4, "disagree": 0}, "on_each_pair's_order": {"agree": 6, "disagree": 0}}, "r²SCAN against HSE06": {"on_each_member's_sign": {"agree": 4, "disagree": 0}, "on_each_pair's_order": {"agree": 6, "disagree": 0}, "mean_difference": 0.08, "mean_absolute_difference_as_percent_of_the_mean_size": 10.3, "mean_absolute_difference_in_changes_between_members_as_percent_of_their_mean_size": 15.0}, "PBEsol against HSE06": {"on_each_member's_sign": {"agree": 4, "disagree": 0}, "on_each_pair's_order": {"agree": 6, "disagree": 0}, "mean_difference": 0.19, "mean_absolute_difference_as_percent_of_the_mean_size": 24.4, "mean_absolute_difference_in_changes_between_members_as_percent_of_their_mean_size": 29.3}}}, {"quantity": "the change that the defect makes in an atom's Zr 3d binding energy, in eV, with the defect in charge +2", "methods_and_checks": ["XPS binding energies by ΔSCF in VASP 6.6.1, with plane waves to 420 eV and PAW potentials, in the screened hybrid HSE06, the meta-GGA r²SCAN and the GGA PBEsol, each self-consistent. A binding energy is the total energy with one core electron taken from one atom, less the ground state's, with the atoms held. The valence electrons relax about the hole. The hole is spherical and has no spin, and the other core electrons are frozen, so there are no multiplets, spin–orbit splittings, satellites or widths. The structures were relaxed beforehand in our DFT code's HSE06. The runs have the one k-point (¼, ¼, ¼). The electron leaves the cell, and the hole's periodic images are removed by this study's own solution of Komsa and Pasquarello's model, with the layers' calculated optical permittivities. That leaves a lone hole at its nearest interface, with the thick layer on each side going on for ever, and with any layer of under 8.5 Å between them as it is. No layer has free carriers. The defect has the lowest form that a search found near its site, from starts that were built by rule or proposed by learned potentials. It's named as it was built, and its bonds show what it became. Only a few of the added and near atoms have a hole. Most near ones were picked for a bond to an added atom or for the largest change of their potential in our DFT code, so they aren't typical. Each charge has the spin that a search for lower electronic states found in our DFT code, and keeps it with the hole. Of the charges that stayed at the defect, those given are up to three that HSE06 has lowest as the Fermi level crosses the gap of orthorhombic Hf₀.₅Zr₀.₅O₂, with the one at its top, and the neutral one of a bare O vacancy. None under −4 was tried, and those over +4 only for some impurities and added protons. The defect's own images are removed by that model too, with static permittivities, and its cell is lined up with the clean stack at the far atoms. Each binding energy is calculated as a difference from the same line in a gas. A shift uses no measured value. The valence edge of orthorhombic Hf₀.₅Zr₀.₅O₂ is its bulk's, at the layer's middle in the clean stack, in each functional's own bands, and a crystal's includes spin–orbit coupling. Its distance from this cell's last filled level is our DFT code's, with r²SCAN's for PBEsol. A measurement from the Fermi level is higher by that level's height over the edge. Against measurements, this study's HSE06 values (r²SCAN's at metals) were off on average by 0.32 eV (28.4%) in 55 shifts of atoms at interfaces or defects (with the right sign in 50 of the 51 of 0.3 eV or more), 0.33 eV (12.1%) in 16 shifts between layers (with the right sign in 16 of the 16 of 0.3 eV or more) and 0.42 eV (42% of a typical shift of 1 eV) in 38 lines counted from another element's or from a metal's Fermi level. Our marks are 25% with nine right signs in ten for each of the first two groups, and 0.5 eV for the third. By those, the first misses. Without GeO₂'s values, whose miss led us to change Ge's PAW file, the first group was 0.29 eV (26.6%) off, and the first misses. 49 more measured values have no calculated one. A measured peak's assignment to a bonding is itself often inferred, and some were measured on another shell, as Ga's and Ge's 3d. As a test of the frozen core, HSE06's shifts between gas molecules were set against all-electron ΔSCF in PySCF: Zr 3d was, in one shift, 0.09 eV (4%) too large. Each value is one atom's, in one small model, and atoms of one bonding differ by a few tenths of an eV in a glass. The core is frozen but for the hole."], "members": [{"member": "a vacancy of O (built at O57), 5.9 Å into the orthorhombic Hf₀.₅Zr₀.₅O₂ from interface 1: Zr32, 2.4 Å from the defect's centre, with bonds to six O", "HSE06": 0.25, "r²SCAN": 0.21, "PBEsol": 0.18}, {"member": "a vacancy of O (built at O83), 4.5 Å into the orthorhombic Hf₀.₅Zr₀.₅O₂ from interface 1: Zr35, 2.3 Å from the defect's centre, with bonds to six O", "HSE06": 0.4, "r²SCAN": 0.36, "PBEsol": 0.33}, {"member": "a vacancy of O (built at O98), 3.0 Å into the orthorhombic Hf₀.₅Zr₀.₅O₂ from interface 1: Zr31, 2.4 Å from the defect's centre, with bonds to seven O", "HSE06": 0.39, "r²SCAN": 0.36, "PBEsol": 0.31}, {"member": "a vacancy of O (built at O233), 0.4 Å into the orthorhombic Hf₀.₅Zr₀.₅O₂ from interface 1: Zr44, 2.3 Å from the defect's centre, with bonds to six O", "HSE06": 0.59, "r²SCAN": 0.55}]}, {"quantity": "the change that the defect makes in an atom's Si 2p binding energy, in eV, with the defect in charge 0", "methods_and_checks": ["XPS binding energies by ΔSCF in VASP 6.6.1, with plane waves to 420 eV and PAW potentials, in the screened hybrid HSE06, the meta-GGA r²SCAN and the GGA PBEsol, each self-consistent. A binding energy is the total energy with one core electron taken from one atom, less the ground state's, with the atoms held. The valence electrons relax about the hole. The hole is spherical and has no spin, and the other core electrons are frozen, so there are no multiplets, spin–orbit splittings, satellites or widths. The structures were relaxed beforehand in our DFT code's HSE06. The runs have the one k-point (¼, ¼, ¼). The electron leaves the cell, and the hole's periodic images are removed by this study's own solution of Komsa and Pasquarello's model, with the layers' calculated optical permittivities. That leaves a lone hole at its nearest interface, with the thick layer on each side going on for ever, and with any layer of under 8.5 Å between them as it is. No layer has free carriers. The defect has the lowest form that a search found near its site, from starts that were built by rule or proposed by learned potentials. It's named as it was built, and its bonds show what it became. Only a few of the added and near atoms have a hole. Most near ones were picked for a bond to an added atom or for the largest change of their potential in our DFT code, so they aren't typical. Each charge has the spin that a search for lower electronic states found in our DFT code, and keeps it with the hole. Of the charges that stayed at the defect, those given are up to three that HSE06 has lowest as the Fermi level crosses the gap of orthorhombic Hf₀.₅Zr₀.₅O₂, with the one at its top, and the neutral one of a bare O vacancy. None under −4 was tried, and those over +4 only for some impurities and added protons. The defect's own images are removed by that model too, with static permittivities, and its cell is lined up with the clean stack at the far atoms. Each binding energy is calculated as a difference from the same line in a gas, and put on an absolute scale by the measured Si 2p at 107.3 eV in SiH₄ (as given in Ozaki, arXiv:1607.05544, 2016). A shift uses no measured value. The valence edge of orthorhombic Hf₀.₅Zr₀.₅O₂ is its bulk's, at the layer's middle in the clean stack, in each functional's own bands, and a crystal's includes spin–orbit coupling. Its distance from this cell's last filled level is our DFT code's, with r²SCAN's for PBEsol. A measurement from the Fermi level is higher by that level's height over the edge. Against measurements, this study's HSE06 values (r²SCAN's at metals) were off on average by 0.32 eV (28.4%) in 55 shifts of atoms at interfaces or defects (with the right sign in 50 of the 51 of 0.3 eV or more), 0.33 eV (12.1%) in 16 shifts between layers (with the right sign in 16 of the 16 of 0.3 eV or more) and 0.42 eV (42% of a typical shift of 1 eV) in 38 lines counted from another element's or from a metal's Fermi level. Our marks are 25% with nine right signs in ten for each of the first two groups, and 0.5 eV for the third. By those, the first misses. Without GeO₂'s values, whose miss led us to change Ge's PAW file, the first group was 0.29 eV (26.6%) off, and the first misses. 49 more measured values have no calculated one. A measured peak's assignment to a bonding is itself often inferred, and some were measured on another shell, as Ga's and Ge's 3d. Of the shifts in the first two groups, Si's 36 were 0.20 eV (10.8%) off. As a test of the frozen core, HSE06's shifts between gas molecules were set against all-electron ΔSCF in PySCF: Si 2p was, on average over 5 shifts, 0.26 eV (12%) too large. Each value is one atom's, in one small model, and atoms of one bonding differ by a few tenths of an eV in a glass. The core is frozen but for the hole."], "members": [{"member": "a vacancy of O (built at O233), 0.4 Å into the orthorhombic Hf₀.₅Zr₀.₅O₂ from interface 1: Si169, 1.3 Å from the defect's centre, with bonds to three O and one Hf", "HSE06": -1.18, "r²SCAN": -1.25}, {"member": "a vacancy of O (built at O145), 0.6 Å into the amorphous SiO₂ from interface 1: Si154, 2.6 Å from the defect's centre, with bonds to three O and one Si", "note": "With the defect in charge 0, 5 bonds beyond the defect's own atoms have formed or broken, so the changes include a rearrangement of the stack."}, {"member": "a vacancy of O (built at O254), 1.9 Å into the amorphous SiO₂ from interface 1: Si162, 1.2 Å from the defect's centre, with bonds to three O and one Si", "r²SCAN": -0.55}, {"member": "a vacancy of O (built at O254), 1.9 Å into the amorphous SiO₂ from interface 1: Si169, 1.3 Å from the defect's centre, with bonds to three O and one Si", "r²SCAN": -0.53, "PBEsol": -0.42}, {"member": "a vacancy of O (built at O235), 3.0 Å into the amorphous SiO₂ from interface 1: Si162, 1.4 Å from the defect's centre, with bonds to three O and one Si", "HSE06": -0.71, "r²SCAN": -0.76, "PBEsol": -0.66}, {"member": "a vacancy of O (built at O235), 3.0 Å into the amorphous SiO₂ from interface 1: Si186, 1.4 Å from the defect's centre, with bonds to three O and one Si", "HSE06": -0.64, "r²SCAN": -0.69, "PBEsol": -0.59}, {"member": "a vacancy of O (built at O149), 5.7 Å into the amorphous SiO₂ from interface 1: Si182, 1.4 Å from the defect's centre, with bonds to three O and one Si", "HSE06": -0.78, "r²SCAN": -0.83, "PBEsol": -0.73}, {"member": "a vacancy of O (built at O149), 5.7 Å into the amorphous SiO₂ from interface 1: Si185, 1.4 Å from the defect's centre, with bonds to three O and one Si", "HSE06": -0.79, "r²SCAN": -0.84, "PBEsol": -0.74}]}, {"quantity": "the change that the defect makes in an atom's Si 2p binding energy, in eV, with the defect in charge +2", "methods_and_checks": ["XPS binding energies by ΔSCF in VASP 6.6.1, with plane waves to 420 eV and PAW potentials, in the screened hybrid HSE06, the meta-GGA r²SCAN and the GGA PBEsol, each self-consistent. A binding energy is the total energy with one core electron taken from one atom, less the ground state's, with the atoms held. The valence electrons relax about the hole. The hole is spherical and has no spin, and the other core electrons are frozen, so there are no multiplets, spin–orbit splittings, satellites or widths. The structures were relaxed beforehand in our DFT code's HSE06. The runs have the one k-point (¼, ¼, ¼). The electron leaves the cell, and the hole's periodic images are removed by this study's own solution of Komsa and Pasquarello's model, with the layers' calculated optical permittivities. That leaves a lone hole at its nearest interface, with the thick layer on each side going on for ever, and with any layer of under 8.5 Å between them as it is. No layer has free carriers. The defect has the lowest form that a search found near its site, from starts that were built by rule or proposed by learned potentials. It's named as it was built, and its bonds show what it became. Only a few of the added and near atoms have a hole. Most near ones were picked for a bond to an added atom or for the largest change of their potential in our DFT code, so they aren't typical. Each charge has the spin that a search for lower electronic states found in our DFT code, and keeps it with the hole. Of the charges that stayed at the defect, those given are up to three that HSE06 has lowest as the Fermi level crosses the gap of orthorhombic Hf₀.₅Zr₀.₅O₂, with the one at its top, and the neutral one of a bare O vacancy. None under −4 was tried, and those over +4 only for some impurities and added protons. The defect's own images are removed by that model too, with static permittivities, and its cell is lined up with the clean stack at the far atoms. Each binding energy is calculated as a difference from the same line in a gas, and put on an absolute scale by the measured Si 2p at 107.3 eV in SiH₄ (as given in Ozaki, arXiv:1607.05544, 2016). A shift uses no measured value. The valence edge of orthorhombic Hf₀.₅Zr₀.₅O₂ is its bulk's, at the layer's middle in the clean stack, in each functional's own bands, and a crystal's includes spin–orbit coupling. Its distance from this cell's last filled level is our DFT code's, with r²SCAN's for PBEsol. A measurement from the Fermi level is higher by that level's height over the edge. Against measurements, this study's HSE06 values (r²SCAN's at metals) were off on average by 0.32 eV (28.4%) in 55 shifts of atoms at interfaces or defects (with the right sign in 50 of the 51 of 0.3 eV or more), 0.33 eV (12.1%) in 16 shifts between layers (with the right sign in 16 of the 16 of 0.3 eV or more) and 0.42 eV (42% of a typical shift of 1 eV) in 38 lines counted from another element's or from a metal's Fermi level. Our marks are 25% with nine right signs in ten for each of the first two groups, and 0.5 eV for the third. By those, the first misses. Without GeO₂'s values, whose miss led us to change Ge's PAW file, the first group was 0.29 eV (26.6%) off, and the first misses. 49 more measured values have no calculated one. A measured peak's assignment to a bonding is itself often inferred, and some were measured on another shell, as Ga's and Ge's 3d. Of the shifts in the first two groups, Si's 36 were 0.20 eV (10.8%) off. As a test of the frozen core, HSE06's shifts between gas molecules were set against all-electron ΔSCF in PySCF: Si 2p was, on average over 5 shifts, 0.26 eV (12%) too large. Each value is one atom's, in one small model, and atoms of one bonding differ by a few tenths of an eV in a glass. The core is frozen but for the hole."], "members": [{"member": "a vacancy of O (built at O233), 0.4 Å into the orthorhombic Hf₀.₅Zr₀.₅O₂ from interface 1: Si169, 2.6 Å from the defect's centre, with bonds to four O", "HSE06": 0.82, "r²SCAN": 0.79, "PBEsol": 0.73}, {"member": "a vacancy of O (built at O145), 0.6 Å into the amorphous SiO₂ from interface 1: Si154, 2.2 Å from the defect's centre, with bonds to four O", "note": "With the defect in charge +2, O135 lies 2.1 Å from its own site in the clean stack; 10 bonds beyond the defect's own atoms have formed or broken, so the changes include a rearrangement of the stack."}, {"member": "a vacancy of O (built at O254), 1.9 Å into the amorphous SiO₂ from interface 1: Si162, 2.9 Å from the defect's centre, with bonds to four O", "note": "With the defect in charge +2, the defect has rebonded, and left the site at which it was built; O119 lies 2.1 Å from its own site in the clean stack; 20 bonds beyond the defect's own atoms have formed or broken, so the changes include a rearrangement of the stack."}, {"member": "a vacancy of O (built at O254), 1.9 Å into the amorphous SiO₂ from interface 1: Si169, 1.7 Å from the defect's centre, with bonds to four O", "note": "With the defect in charge +2, the defect has rebonded, and left the site at which it was built; O119 lies 2.1 Å from its own site in the clean stack; 20 bonds beyond the defect's own atoms have formed or broken, so the changes include a rearrangement of the stack."}, {"member": "a vacancy of O (built at O235), 3.0 Å into the amorphous SiO₂ from interface 1: Si162, 2.6 Å from the defect's centre, with bonds to four O", "HSE06": 2.09, "r²SCAN": 2.04, "PBEsol": 1.96}, {"member": "a vacancy of O (built at O235), 3.0 Å into the amorphous SiO₂ from interface 1: Si186, 2.6 Å from the defect's centre, with bonds to four O", "r²SCAN": 2.18, "PBEsol": 2.09}, {"member": "a vacancy of O (built at O149), 5.7 Å into the amorphous SiO₂ from interface 1: Si182, 1.6 Å from the defect's centre, with bonds to four O", "note": "With the defect in charge +2, 5 bonds beyond the defect's own atoms have formed or broken, so the changes include a rearrangement of the stack."}, {"member": "a vacancy of O (built at O149), 5.7 Å into the amorphous SiO₂ from interface 1: Si185, 2.7 Å from the defect's centre, with bonds to four O", "note": "With the defect in charge +2, 5 bonds beyond the defect's own atoms have formed or broken, so the changes include a rearrangement of the stack."}]}]}